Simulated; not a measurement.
{"formula": "Cs2Hg3Se4", "space_group": "Ibam", "property": "Bader charges", "method": {"name": "r²SCAN+rVV10, with Bader's analysis of the density", "program": "our DFT code", "known_error": "In our tests on over 100 crystals, our DFT code's and VASP's mean charges of an element differed by 0.01 e in the median, and by about 0.3 e at most, in perchlorates, where our DFT code's match a calculation with all the electrons."}, "notes": ["A Bader charge is not an oxidation state: in a salt it's usually smaller, and in an alloy it also counts how the atoms share the space.", "Our own script averages the atoms' charges, and gives any maximum of the density on a bond between two like atoms of a non-metal or metalloid to those atoms.", "The values leave out spin–orbit coupling.", "The remaining notes are on the crystal's structure and ground state.", "The gap in r²SCAN+rVV10 is typically 20 to 30% too narrow, by our tests."], "values": {"mean_charges_e": {"Cs": 0.8, "Hg": 0.37, "Se": -0.68}, "mean_basin_volumes_Å3": {"Cs": 37.0, "Hg": 26.6, "Se": 33.8}}, "structure": {"cell": {"a": 6.456, "b": 12.11, "c": 14.77}, "sites": [["Cs", "8j", 0.2326, 0.3811, 0], ["Hg", "4a", 0, 0, 0.25], ["Hg", "8g", 0, 0.3366, 0.25], ["Se", "16k", 0.2184, 0.133, 0.1385]], "relaxed_in": "r²SCAN+rVV10", "starting_structure": "a calculated one from the Materials Project"}, "ground_state": {"method": "r²SCAN+rVV10", "program": "our DFT code", "energy_above_hull_meV_per_atom": 0, "magnetic_order": "none"}, "run_times": {"this_property": ["Our DFT code, r²SCAN+rVV10 single point with Bader charges (18 atoms, 81 k-points): 23 s on 16 vCPUs (AMD EPYC)."]}}